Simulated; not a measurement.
{"formula": "CdAl4P4Se", "space_group": "R3m", "property": "refractive index and optical absorption", "method": {"name": "r²SCAN by independent particles, moved to HSE06's gap, without excitons, local fields, phonons or spin–orbit coupling", "program": "dft", "known_error": "In our tests on 54 crystals with direct gaps over 1.2 eV, it missed the refractive index measured below the gap by 3% on average, while Abbe numbers were about a quarter too high, and absorption near the edge was often only half the measured."}, "notes": ["The onsets share the error of HSE06's gap. In our tests on 150 semiconductors to which it gave 1 to 4 eV, HSE06 missed the measured gap by 0.3 eV on average, and was up to about 1 eV too narrow in ionic ones.", "Coordinates of k are in the reciprocal axes of the conventional cell.", "The remaining notes are on the crystal's structure and ground state.", "The gap in r²SCAN is typically 20 to 30% too narrow, by our tests."], "caution": "Some of these results are doubtful; see the notes after them.", "structure": {"cell": {"a": 3.923, "c": 49.153}, "sites": [["Cd", "3a", 0, 0, 0], ["Al", "3a", 0, 0, 0.1938], ["Al", "3a", 0, 0, 0.3992], ["Al", "3a", 0, 0, 0.5909], ["Al", "3a", 0, 0, 0.7965], ["P", "3a", 0, 0, 0.0507], ["P", "3a", 0, 0, 0.2423], ["P", "3a", 0, 0, 0.4477], ["P", "3a", 0, 0, 0.845], ["Se", "3a", 0, 0, 0.6396]], "relaxed_in": "r²SCAN", "starting_structure": "a calculated one, made by putting other elements into a structure from the Materials Project or the Crystallography Open Database and relaxing it with the learned potential PET-OMat"}, "values": {"refractive_index_at_long_wavelengths": 2.66, "electronic_permittivity": 7.06, "refractive_index_at_589_nm": 2.84, "refractive_index_at_589_nm_by_polarisation": {"across c": 2.81, "along c": 2.9}, "birefringence_at_long_wavelengths": 0.068, "birefringence_at_589_nm": 0.084, "abbe_number": null, "onset_of_direct_absorption_at_1_per_μm_eV": 3.17, "onset_above_band_gap_eV": 0.92, "onset_of_direct_absorption_at_10_per_μm_eV": 3.75, "direct_absorption_at_589_nm_per_μm": 0, "efficiency_of_an_ideal_solar_cell_0.5_μm_thick_by_direct_absorption_percent": 2.0}, "ground_state": {"method": "r²SCAN", "program": "dft", "energy_above_hull_meV_per_atom": 32, "magnetic_order": "none"}, "notes_on_the_results": {"notes": ["Every transition is moved up by 0.38 eV, which makes the least direct gap 3.09 eV, as in HSE06. The band gap in HSE06 is 2.26 eV, and without phonons nothing is absorbed between the two.", "The transition across r²SCAN's least direct gap, at the zone-boundary point k = (0, 0.5, 1), is forbidden or nearly so: its Kane energy 2|p|²/m is under 0.01 eV. The first transition at that point whose mean Kane energy is 1 eV or more lies 1.26 eV higher.", "Some polarisation reaches 1 per μm at 3.13 eV, and at 3.36 eV all of them do, a spread of 0.23 eV. By axis, it is first reached at 3.13 eV across c and 3.36 eV along c.", "Up to 10 eV, the mean ε₂, smoothed, has a peak of 23 at 5.3 eV.", "The mean index rises by 0.1551 from 656 to 486 nm, for an Abbe number of 11.9, which doesn't count, since with phonons the crystal would absorb some of that light across its indirect gap.", "Sunlight (AM1.5G) offers 9.7 mA/cm² above the band gap of 2.26 eV, of which a film 500 nm thick on a mirror, with no reflection at its front, absorbs 1.1 by direct transitions. With only the radiative loss of a perfect absorber with that gap, a film's efficiency would be 2.0%. With so indirect a gap a real film also absorbs with a phonon's help, as silicon does, and could be far more efficient.", "Spin–orbit coupling, which is left out, narrows the least direct gap by 0.11 eV, and may move the onsets by as much."]}, "run_times": {"this_property": ["HSE06 single point with band energies (10 atoms, 49 k-points, bands at 3 k-points): 17 s on 16 vCPUs (AMD EPYC).", "r²SCAN single point with independent-particle optics, 2 runs (10 atoms, 100 k-points): 10 s (1 k-point for the optics, 20 empty bands) and 79 s (42 empty bands) on 4 vCPUs (AMD EPYC).", "Together these used 10 vCPU-minutes."]}}